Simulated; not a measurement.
{"formula": "Zr2TiIr3", "space_group": "Immm", "property": "Mössbauer parameters", "of": {"nucleus": "193Ir"}, "method": {"name": "r²SCAN", "program": "dft", "known_error": "These runs use's own PAW data, which differ from the ground state's."}, "notes": ["Spin–orbit coupling is left out, which can move the gradients at and beside Ir. In our tests it moved some heavy elements' by next to nothing, and Bi's in Bi₂Se₃ by over half."], "structure": {"cell": {"a": 3.154, "b": 4.398, "c": 14.852}, "sites": [["Zr", "4i", 0, 0, 0.3267], ["Ti", "2b", 0, 0.5, 0.5], ["Ir", "2d", 0.5, 0, 0.5], ["Ir", "4i", 0, 0, 0.1388]], "relaxed_in": "r²SCAN", "starting_structure": "a guess, made by putting other elements into another crystal's structure, and relaxing or resizing it with learned potentials"}, "values": {"sites": {"Ir1": {"isomer_shift_mm_per_s": 0.71, "quadrupole_splitting_mm_per_s": -2.42, "Vzz_1e21_V_per_m2": -14.9, "asymmetry": 0.56, "Vzz_axis": "along c"}, "Ir2": {"isomer_shift_mm_per_s": 2.0, "quadrupole_splitting_mm_per_s": 2.58, "Vzz_1e21_V_per_m2": 16.5, "asymmetry": 0.29, "Vzz_axis": "along a"}}, "mean_isomer_shift_mm_per_s": 1.57}, "ground_state": {"method": "r²SCAN", "program": "dft", "energy_above_hull_meV_per_atom": 0, "magnetic_order": "none"}, "notes_on_the_results": {"notes": ["The parameters are for atoms at rest. Velocities are for the γ ray of 73 keV. The splitting has the sign of eQVzz, for the ground level's tabulated quadrupole moment Q of +751 mb (Stone, IAEA, INDC(NDS)-0833, 2021). A site's number counts its element's sites in the structure's order.", "By Löwdin's projections in the DFT code, Ir1's d orbitals hold 8.02 electrons, and dxy + dx²−y² − (dxz + dyz)/2 − dz² is −0.08, with z along the axis of Vzz; Ir2's d orbitals hold 8.01 electrons, and dxy + dx²−y² − (dxz + dyz)/2 − dz² is +0.02, with z along the axis of Vzz. These counts move charge from anions to cations, so they compare only between sites with like neighbours, and to about 0.03 electron. A positive imbalance makes Vzz more positive, but uneven p orbitals, which aren't counted, often outweigh it.", "The isomer shift is against Ir metal, from the density at the nucleus by a straight line that is fitted to the measured shifts of 7 sites. So few sites make the known error itself unsure, and five of them are complex ions, which we calculated in salts of our own choice."]}, "run_times": {"this_property": ["r²SCAN single point with electric field gradients (6 atoms, 4,500 k-points): 2.0 min on 4 vCPUs (Intel Xeon).", "r²SCAN single point with electric field gradients on a coarser k-mesh as a check (6 atoms, 1,875 k-points): 77 s on 4 vCPUs (Intel Xeon).", "r²SCAN single point (6 atoms, 972 k-points): 32 s on 4 vCPUs (AMD EPYC).", "Together these used 15 vCPU-minutes."]}}